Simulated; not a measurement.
{"formula": "Ti2In5", "space_group": "P4/mbm", "property": "phonon-limited electrical resistivity", "method": {"name": "An attempt at harmonic phonons and their coupling to each spin's electrons by linear response in PBEsol, without spin–orbit coupling", "program": "dft", "known_error": "It leaves out magnons and disorder of the spins, and in our tests it gave 0.24 to 0.79 times the measured resistivities of seven magnets that are ordered at 300 K, and Fe's current a polarisation of 21%, against 77% measured in a film (arXiv:2412.20531)."}, "notes": ["It's in PBEsol since we don't run r²SCAN's linear response on magnets.", "The remaining notes are on the crystal's structure and ground state.", "r²SCAN can give a metal moments that are too large, or that the real one lacks, and can choose the wrong order."], "values": {"resistivity_300K_microohm_cm": null}, "structure": {"cell": {"a": 10.025, "c": 3.004}, "sites": [["Ti", "4g", 0.1796, 0.6796, 0], ["In", "2c", 0, 0.5, 0.5], ["In", "8j", 0.0641, 0.207, 0.5]], "relaxed_in": "r²SCAN", "starting_structure": "a measured one from the Crystallography Open Database"}, "ground_state": {"method": "r²SCAN", "program": "dft", "energy_above_hull_meV_per_atom": 0, "magnetic_order": "antiferromagnetic"}, "notes_on_the_results": {"notes": ["No value is given. PBEsol loses its moments, so the response would be of another state than the ground state's. Either state may be the real one."]}, "run_times": {"this_property": ["PBEsol single point, 2 runs (14 atoms): 14 s (324 k-points) and 24 s (32 k-points, spin-polarised) on 4 vCPUs (AMD EPYC).", "PBEsol single point (14 atoms, 324 k-points, spin-polarised): 16 s on 16 vCPUs (AMD EPYC).", "PBEsol relaxation (14 atoms, 126 k-points, 5 steps): 24 s on 4 vCPUs (AMD EPYC).", "Together these used 8.4 vCPU-minutes."]}}